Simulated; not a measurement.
{"formula": "Li2CuCdCl6", "space_group": "C2/c", "property": "orbital make-up of the electronic states", "method": {"name": "r²SCAN+U (U = 3 eV on Cu), with Löwdin's projections of the states", "program": "our DFT code", "known_error": "In our tests on eleven compounds of Cr to Ni, VASP's U, which acts on other orbitals than our DFT code's, gave the d states 1 to 9 points more of the valence edge, in one made the lowest empty state another band's, and moved the d states' centre up by up to 0.4 eV and the anion's p down by up to 0.6 in the five where those were compared, while another choice of orbitals often changes a share by 10 to 60% of itself."}, "notes": ["Our DFT code projects the states on free atoms' orbitals, made orthogonal by Löwdin's method, and our own script averages over energy, so counts and shares are approximate.", "A shell's centre is the mean energy of the middle 80% of its filled states, over all its element's atoms, and its marks are the means around their 10% and 90% points. Its count includes its share of the bonds, so a formally empty shell has one too.", "In our tests against measurement (in arXiv:1505.05245 and arXiv:2007.11150), r²SCAN put the d states of Zn and Cd 1.6 to 3.2 eV too high.", "Energies are from the valence-band top, and states are counted down to −12 eV, or −17 for Cd 4d and Cl 3p. A shell may have gaps between its marks, so its centre is a mean and needn't be a level. Weight in a distant band can pull a mark far out, and the centre too.", "The U lowers the filled states of the shell that it acts on and raises the empty ones, so these figures depend on its size.", "The shares of the highest filled and the lowest empty state are means over any states that are degenerate with them. Those within 0.3 eV can differ, since a flatter band nearby can outweigh that state.", "The rest of the states lies in shells that aren't named, such as most elements' outer s, or in no orbital, as between the atoms. Most metals' empty p shells aren't projected on, so their neighbours' counts and shares take in part of that weight.", "The remaining notes are on the crystal's structure and ground state.", "In our tests on five chlorides and bromides, the gap in r²SCAN with a U was up to 1.5 eV too narrow.", "r²SCAN+U can choose the wrong magnetic order, or give one to a crystal that really has none."], "caution": "The crystal's structure or ground state is in some doubt; see the notes after the results.", "values": {"filled_shells": {"Cu 3d": {"electrons_per_atom": 9.3, "centre_eV": -3.33, "lower_mark_eV": -4.6, "upper_mark_eV": -1.3}, "Cd 4d": {"electrons_per_atom": 10.0, "centre_eV": -6.69, "lower_mark_eV": -6.9, "upper_mark_eV": -6.2}, "Cl 3p": {"electrons_per_atom": 5.7, "centre_eV": -1.54, "lower_mark_eV": -3.4, "upper_mark_eV": -0.4}}, "shares_within_0.3_eV_of_the_valence_band_top_percent": {"Cl 3p": 90, "Cu 3d": 9, "Cd 4d": 1, "the rest": 1}, "shares_within_0.3_eV_of_the_conduction_band_bottom_percent": {"Cu 3d": 59, "Cl 3p": 38, "the rest": 4}, "shares_of_the_highest_filled_state_percent": {"Cl 3p": 85, "Cu 3d": 14, "the rest": 1}, "shares_of_the_lowest_empty_state_percent": {"Cu 3d": 61, "Cl 3p": 35, "the rest": 5}, "other_spins_edge_below_the_valence_band_top_eV": 0.14, "other_spins_edge_above_the_conduction_band_bottom_eV": 3.15, "top_and_bottom_have_opposite_spins": false}, "structure": {"cell": {"a": 12.356, "b": 11.366, "c": 6.443, "beta": 101.89}, "sites": [["Li", "8f", 0.1788, 0.0815, 0.2993], ["Cu", "4e", 0, 0.7882, 0.25], ["Cd", "4e", 0, 0.4071, 0.25], ["Cl", "8f", 0.1072, 0.244, 0.0766], ["Cl", "8f", 0.1204, 0.4191, 0.6295], ["Cl", "8f", 0.1347, 0.0993, 0.6326]], "relaxed_in": "r²SCAN+U (U = 3 eV on Cu)", "starting_structure": "a calculated one from the Alexandria database"}, "ground_state": {"method": "r²SCAN+U", "program": "our DFT code", "energy_above_hull_meV_per_atom": 49, "magnetic_order": "ferromagnetic", "kind_of_order_is_decided_in_this_method": false}, "notes_on_the_results": {"notes": ["The remaining notes are on the crystal's structure and ground state.", "The magnetic order is undecided, since the lowest states are too close to rank with confidence.", "The gap depends on the order: in r²SCAN+U and on the same k-points, another state, with opposed spins and no net moment, has a gap that is 0.07 eV wider.", "The electrons with a U may settle in several states, and this is the lowest that a search found in this cell."]}, "run_times": {"this_property": ["Our DFT code, r²SCAN+U single point with density of states (20 atoms, 36 k-points, 441-point k-mesh for the density of states, spin-polarised): 2.2 min on 16 vCPUs (Intel Xeon)."]}}